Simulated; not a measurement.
{"formula": "AlSiTe3", "space_group": "P-31m", "property": "large polarons", "method": {"name": "r²SCAN+rVV10, by Fröhlich's model and Feynman's solution of it, from the band masses, the Born charges and the vibrations at Γ, with the response to a field in r²SCAN", "program": "dft", "known_error": "In our tests on six simple semiconductors and halides, the electrons' coupling lay within 20% of the value that follows from measurements in five (listed by Devreese, arXiv:cond-mat/0004497) and was half of it in CuCl (whose measured phonon we took from memory), and holes, edges of d or f bands and compounds of Pb, Bi or Po weren't tested."}, "notes": ["Spin–orbit coupling is left out. Where an edge is made of the levels of Te, other than s levels, it can change that carrier's mass severalfold, and the other values change with the mass.", "Masses are in electron masses, at the polar phonons' energy from each band edge, and α is the Fröhlich coupling. The model leaves out short-range forces, which can trap a carrier whatever its α.", "Here k is in the reciprocal vectors of the cell that is given.", "The remaining notes are on the crystal's structure and ground state.", "The gap in r²SCAN+rVV10 is typically 20 to 30% too narrow, by our tests.", "With spin–orbit coupling a gap in r²SCAN+rVV10 is usually too narrow, so it needn't be nearer the real one than the gap without."], "caution": "Some of these results are doubtful; see the notes after them.", "structure": {"cell": {"a": 6.863, "c": 7.15}, "sites": [["Al", "2c", "1/3", "2/3", 0], ["Si", "2e", 0, 0, 0.1595], ["Te", "6k", 0.3541, 0, 0.2475]], "relaxed_in": "r²SCAN+rVV10", "starting_structure": "a calculated one from the Materials Project"}, "values": {"electron_frohlich_coupling": 0.375, "electron_polaron_binding_meV": 12, "electron_polaron_mass_m_e": 0.41, "hole_frohlich_coupling": null, "hole_polaron_binding_meV": null, "hole_polaron_mass_m_e": null, "mean_longitudinal_polar_phonon_meV": 31}, "ground_state": {"method": "r²SCAN+rVV10", "program": "dft", "energy_above_hull_meV_per_atom": 0, "magnetic_order": "none"}, "notes_on_the_results": {"notes": ["ε∞ is 9.50 and ε₀ is 13.3, and 1/ε∞ − 1/ε₀, as a mean over directions, is 0.0280. The longitudinal polar modes that screen most lie between 27 and 46 meV.", "Electrons, at a point near k = (0.63, −0.27, 0.32): the conductivity mass is 0.39, and α uses ⟨√m⟩² = 0.41. Summed over the polar modes, α is 0.38, and with a mean phonon of 31 meV the length √(ħ/2mω) is 17.4 Å. The polaron is bound by 11.7 meV, and its mass is 0.41. Another valley at Γ, 0.06 eV further from the gap, is left out.", "Holes, at K: the conductivity mass is 0.50, and α uses ⟨√m⟩² = 0.55. Summed over the polar modes, α is 0.43, and with a mean phonon of 31 meV the length √(ħ/2mω) is 15.0 Å. The polaron is bound by 13.3 meV, and its mass is 0.55. With the band's anisotropy, the coupling is taken to add to the polaron's mass as α = 0.48 would in a round band. By direction and band, the masses run from about 0.39 to 1.4 or more, so one mass stands for them only roughly. None of these numbers for the holes counts as a value, since in r²SCAN+rVV10 another valley at a point near k = (0.03, 0.02, 0.48), or a flat stretch of the band, lies within 0.05 eV of their edge, and the model leaves that out.", "With so narrow a calculated gap, ε∞ and a light band's mass can be far off, and the polarons' values with them."]}, "run_times": {"this_property": ["r²SCAN+rVV10 finite-difference Γ-point phonons with their ground state (10 atoms, 4×4×4 k-mesh): 1.8 min on 4 vCPUs (Intel Xeon 6975P-C).", "r²SCAN DFPT permittivity and Born charges with their ground state (10 atoms, 4×4×4 k-mesh, 6×6×6 k-mesh for the density and further k-points of its own for the field's response): 54 s on 16 vCPUs (AMD EPYC).", "r²SCAN+rVV10 single point with band energies, 2 runs (10 atoms, 4×4×4 k-mesh): 10 s (bands at 393 k-points) and 14 s (bands at 71 k-points) on 16 vCPUs.", "r²SCAN+rVV10 single point with band energies, 8 runs (10 atoms, 4×4×4 k-mesh): from 9 s (bands at 3 k-points) to 18 s (bands at 21 k-points) on 4 vCPUs (Intel Xeon), summing to 92 s.", "Together these used 34 vCPU-minutes."]}}